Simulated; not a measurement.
{"formula": "Tl3Y2SbSe6", "space_group": "C2/m", "property": "effective masses", "method": {"name": "r²SCAN+rVV10 without spin–orbit coupling or phonons, as the bare bands' conductivity masses, averaged over each edge's carriers at 300 K", "program": "The DFT code and BoltzTraP2 26.3.1", "known_error": "Without spin–orbit coupling, masses in compounds of Tl, Pb, Bi, Po or At can be far off, and in our tests on two lead chalcogenides were about four times the measured ones or more."}, "notes": ["A carrier's mass is the harmonic mean over directions.", "The distance to the next band is the least at one k-point, among the states within 0.1 eV of the edge.", "Spin–orbit coupling on its heavy atoms can change the masses markedly.", "Coordinates of k are in the reciprocal axes of the conventional cell.", "The remaining notes are on the crystal's structure and ground state.", "Without spin–orbit coupling, a narrow gap in r²SCAN+rVV10 of a compound of Sb, Te, Hg or Tl can be too wide as well as too narrow.", "With spin–orbit coupling a gap in r²SCAN+rVV10 is usually too narrow, so it needn't be nearer the real one than the gap without."], "values": {"electron_mass_mₑ": 0.23, "electron_masses_by_direction_mₑ": {"at 3° from [10−1]": 0.12, "at 4° from [101]": 0.4, "along b": 0.45}, "electron_density_of_states_mass_mₑ": 0.28, "effective_density_of_conduction_states_at_300_K_per_cm3": 3.6e+18, "conduction_bottom_at": "zone-boundary point k = (0, 1, 0)", "distance_to_the_next_conduction_band_eV": 0.92, "hole_mass_mₑ": 0.41, "hole_masses_by_direction_mₑ": {"at 7° from c": 0.28, "at 7° from the normal to the bc plane": 0.5, "along b": 0.55}, "hole_density_of_states_mass_mₑ": 0.42, "effective_density_of_valence_states_at_300_K_per_cm3": 6.9e+18, "valence_top_at": "zone-boundary point k = (0, 0, 0.5)", "distance_to_the_next_valence_band_eV": 0.84}, "structure": {"cell": {"a": 7.192, "b": 12.465, "c": 7.997, "beta": 107.43}, "sites": [["Tl", "2a", 0, 0, 0], ["Tl", "4g", 0, 0.3321, 0], ["Y", "4h", 0, 0.1666, 0.5], ["Sb", "2d", 0, 0.5, 0.5], ["Se", "4i", 0.2354, 0, 0.7081], ["Se", "8j", 0.2358, 0.333, 0.7067]], "relaxed_in": "r²SCAN+rVV10", "starting_structure": "a calculated one from the Alexandria database"}, "ground_state": {"method": "r²SCAN+rVV10", "program": "dft", "energy_above_hull_meV_per_atom": 3, "magnetic_order": "none"}, "run_times": {"this_property": ["r²SCAN+rVV10 single point with band energies, 6 runs (12 atoms, 30 k-points): from 11 s (bands at 53 k-points) to 27 s (bands at 320 k-points) on 16 vCPUs (Intel Xeon), summing to 2.1 min.", "BoltzTraP2, band interpolation and Boltzmann transport (12 atoms, 2 bands, 775 irreducible k-points): 24 s on 4 vCPUs (Intel Xeon).", "Together these used 36 vCPU-minutes."]}}